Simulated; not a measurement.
{"formula": "ThSiSe", "space_group": "I4/mmm", "property": "relaxed structure and formation energy", "method": {"name": "r²SCAN", "program": "our DFT code", "known_error": "On compounds other than oxides and halides in our tests, it missed measured formation enthalpies by 0.06 eV per atom and volumes by 1.6% on average. Its competing phases and elements may have used any of our builds. Put on one zero, their energies agreed within 0.13 meV per atom in nine of ten, but about one magnetic run in fifty ended in another state."}, "notes": ["A learned potential took the relaxation's first steps, and DFT finished it. No distortion of lower symmetry was looked for, except any that an order of spins or orbitals brings, so the crystal may be unstable against one.", "The values with spin–orbit coupling rest on a further run, with no atom moved. All the others leave it out. In our tests on ThN and ThTe, the coupling raised the formation energy by 0.01 eV per atom in our DFT code, but by 0.06 and 0.03 in VASP.", "The hull is built from a list of measured and predicted phases of these elements, in the same method. Most of those were relaxed by a learned potential and then loosely by DFT, which in a few left the potential's cell as it was.", "In our tests the cohesive energies of Th to Cm missed by up to 1 eV per atom.", "The states at the Fermi level are averaged over about 0.1 eV.", "The formation energy is relative to fcc Th, diamond Si and trigonal Se.", "A real form can lie above another if it is made at high pressure or temperature. DFT can also misrank two forms, as r²SCAN puts rutile above anatase, and hcp Co above bcc.", "Thorium has no stable isotope, so this crystal is radioactive."], "values": {"formation_energy_eV_per_atom": -1.349, "energy_above_hull_meV_per_atom": 18, "cohesive_energy_eV_per_atom": 5.73, "band_gap_eV": 0.0, "states_at_fermi_level_per_eV_per_atom": 0.13, "unenhanced_sommerfeld_coefficient_mJ_per_K2_per_mol_of_atoms": 0.31, "density_g_per_cm3": 7.92, "volume_Å3_per_atom": 23.69, "magnetic_order": "none", "formation_energy_with_spin_orbit_eV_per_atom": -1.347, "band_gap_with_spin_orbit_eV": 0.0, "states_at_fermi_level_with_spin_orbit_per_eV_per_atom": 0.13, "dimensions_of_bonding": 3, "is_polar": false, "nearest_neighbours_Å": {"Si–Si": 2.83, "Th–Se": 3.01}, "neighbours": {"Th": "5 Se (4 at 3.01 and 1 at 3.21 Å), 4 Si at 3.06 Å and 4 Th at 4.00 Å", "Si": "4 Si at 2.83 Å and 4 Th at 3.06 Å", "Se": "5 Th (4 at 3.01 and 1 at 3.21 Å) [SeTh₅ square pyramid]"}, "lowest_mixture_of_other_formulas": [{"formula": "ThSe2", "space_group": "P4/n", "share_of_atoms": 0.5, "formation_energy_eV_per_atom": -2.032, "structure_is_by_analogy": true}, {"formula": "ThSi2", "space_group": "P6/mmm", "share_of_atoms": 0.5, "formation_energy_eV_per_atom": -0.628, "structure_is_from": "the Materials Project"}], "energy_above_that_mixture_meV_per_atom": -19}, "measured": ["Measured on ThSiSe (tetragonal, P4/nmm): density 7.96 g/cm³ (directly measured density).", "Measured on ThSiSe (tetragonal, P4/nmm): density 7.99 g/cm³ (X-ray density)."], "structure": {"cell": {"a": 4.002, "c": 17.745}, "sites": [["Th", "4e", 0, 0, 0.1302], ["Si", "4c", 0, 0.5, 0], ["Se", "4e", 0, 0, 0.3113]], "relaxed_in": "r²SCAN", "before_relaxation": {"source": "a calculated one from the Materials Project", "space_group": "I4/mmm", "cell": {"a": 4.003, "c": 17.739}, "sites": [["Th", "4e", 0, 0, 0.1302], ["Si", "4c", 0, 0.5, 0], ["Se", "4e", 0, 0, 0.3113]]}}, "notes_on_the_results": {"notes": ["Through its 5 Se, Th shares edges with 8 Th, and corners with 4 Th (Th–Se–Th 140°). That count leaves out Si.", "The crystal lies 18 meV per atom above another structure of this formula, one from our own calculations in space group Imm2. That structure has a formation energy of −1.367 eV per atom and 23.8 Å³ per atom, and is listed with 6 atoms in its primitive cell. On its own mesh of k-points, that structure's gap is 0.1 eV in r²SCAN (a full calculation, which looks between those k-points, may find it up to 1 eV narrower, or closed).", "The ThSe₂ in the mixture lies 10 meV per atom below a measured form, which is in space group Pnma (COD 9009201).", "The relaxed crystal is itself among the listed phases, one from the Materials Project, and the Materials Project or the COD lists a sample in its space group.", "No lower state came from starting with parallel spins.", "It has no gap, as the valence and conduction bands overlap, by at least 0.31 eV.", "With spin–orbit coupling it has no gap, as the valence and conduction bands overlap by at least 0.29 eV. Without it there is none, as they overlap by at least 0.31 eV. The two overlaps come from different k-points, so a change in them needn't all be the coupling's."]}, "run_times": {"relaxation_and_ground_state": ["Our DFT code, r²SCAN single point, 5 runs (6 atoms): from 8 s (64 k-points, spin-polarised) to 10 s (576 k-points) on 4 vCPUs (AMD EPYC), summing to 43 s.", "Our DFT code, r²SCAN relaxation (6 atoms, 243 k-points, 6 steps): 11 s on 4 vCPUs (AMD EPYC).", "Our DFT code, r²SCAN single point with band energies, 3 runs (6 atoms, 400 k-points): from 9 s (bands at 34 k-points) to 16 s (bands at 157 k-points) on 4 vCPUs (AMD EPYC), summing to 35 s.", "Our DFT code, r²SCAN single point with band energies (6 atoms, 400 k-points, bands at 462 k-points): 9 s on 16 vCPUs (AMD EPYC).", "Our DFT code, r²SCAN single point with density of states (6 atoms, 147 k-points, 1,176-point k-mesh for the density of states): 10 s on 4 vCPUs (AMD EPYC).", "Our DFT code, r²SCAN+SOC single point with density of states (6 atoms, 147 k-points, 1,176-point k-mesh for the density of states): 12 s on 16 vCPUs (AMD EPYC).", "Our DFT code, r²SCAN+SOC single point with band energies (6 atoms, 147 k-points, bands at 10 k-points): 14 s on 4 vCPUs (AMD EPYC).", "Together these used 13 vCPU-minutes."]}}